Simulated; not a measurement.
{"formula": "BaAg2CuF6", "space_group": "P2_1/c", "property": "Bader charges", "method": {"name": "r²SCAN+U (U = 3 eV on Cu), with Bader's analysis of the density", "program": "our DFT code", "known_error": "In our tests on over 100 crystals, our DFT code's and VASP's mean charges of an element differed by 0.01 e in the median, and by about 0.3 e at most, in perchlorates, where our DFT code's match a calculation with all the electrons."}, "notes": ["A Bader charge is not an oxidation state: in a salt it's usually smaller, and in an alloy it also counts how the atoms share the space.", "Our own script averages the atoms' charges, and gives any maximum of the density on a bond between two like atoms of a non-metal or metalloid to those atoms.", "The remaining notes are on the crystal's structure and ground state.", "In our tests on five chlorides and bromides, the gap in r²SCAN with a U was up to 1.5 eV too narrow. We have tested no fluoride, whose gap may be several eV too narrow.", "r²SCAN+U can choose the wrong magnetic order, or give one to a crystal that really has none.", "Where Cu is beyond divalent, the gap and the moments can be false: r²SCAN with a U gave both to LaCuO₃, whose films are paramagnetic metals (Wang et al., arXiv:2504.07369, 2025)."], "caution": "The crystal's structure or ground state is in some doubt; see the notes after the results.", "values": {"mean_charges_e": {"Ag": 0.76, "Ba": 1.71, "Cu": 1.43, "F": -0.78}, "mean_basin_volumes_Å3": {"Ag": 19.5, "Ba": 24.1, "Cu": 9.3, "F": 13.8}}, "structure": {"cell": {"a": 5.97, "b": 5.945, "c": 10.017, "beta": 118.96}, "sites": [["Ag", "4e", 0.2853, 0.0502, 0.7622], ["Ba", "2a", 0, 0, 0], ["Cu", "2d", 0.5, 0, 0.5], ["F", "4e", 0.1147, 0.1026, 0.2797], ["F", "4e", 0.3293, 0.6826, 0.0785], ["F", "4e", 0.4235, 0.2377, 0.0859]], "relaxed_in": "r²SCAN+U (U = 3 eV on Cu)", "starting_structure": "a calculated one from the Alexandria database"}, "ground_state": {"method": "r²SCAN+U", "program": "our DFT code", "energy_above_hull_meV_per_atom": 79, "magnetic_order": "ferromagnetic", "kind_of_order_is_decided_in_this_method": false}, "notes_on_the_results": {"notes": ["The remaining notes are on the crystal's structure and ground state.", "The magnetic order is undecided, since the lowest states are too close to rank with confidence."]}, "run_times": {"this_property": ["Our DFT code, r²SCAN+U single point with Bader charges (20 atoms, 140 k-points, spin-polarised): 53 s on 16 vCPUs (AMD EPYC)."]}}